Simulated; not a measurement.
{"formula": "Sr2YMnS5", "space_group": "Cmc2_1", "property": "lattice thermal conductivity", "of": {"temperature_K": 600}, "method": {"name": "the phonons' Boltzmann equation with three-phonon, four-phonon and isotope scattering but none by spins, and wave-like tunnelling between branches, on forces from r²SCAN", "program": "The DFT code, phono3py 4.13 and FourPhonon 1.3, with our own scripts for the force constants", "known_error": "In our test of r²SCAN near 300 K on 7 crystals with such strongly damped phonons, it was typically a factor of 1.4 from the measured value, and mostly too low. None of those was a metal or a magnet, or held hydrogen."}, "notes": ["The crystal is taken as perfectly ordered, and any mixing of its elements on one kind of site, as in a solid solution, would usually lower the conductivity, and greatly if their masses differ widely.", "The conductivity is a mean over directions, for the perfect lattice as it is at 0 K, whether or not that survives to this temperature.", "The force constants were fitted to the forces in 40 randomly displaced supercells, without the long-range forces of Born charges, for which the crystal's gap in r²SCAN is too narrow.", "The strongest bonds set the cubic forces' share, which says little of a loosely held atom.", "The carriers' medians are weighted by the heat that each mode carries, and that of the free path needn't be the product of the other two. These medians follow whichever modes still carry the heat, so more scattering can raise them.", "The carriers' speed along a direction is only its part that way, and the figures that name no direction are of the mean.", "Branches are counted from the lowest at each wavevector.", "The phonons' mesh has 390 wavevectors, and a listed mode's share of the heat is that of all its equivalent wavevectors together. The modes nearest Γ also stand for the longer waves that the mesh misses, so their shares, and those of the lowest frequencies, depend on the mesh. The four-phonon rates are sampled at random, so the lifetime and share of a mode that is scattered mostly that way can be far off.", "Tunnelling between branches is in the conductivity, and is left out of the shares of the heat and of the medians.", "An element's sites are numbered in the order in which the structure lists them.", "The heat capacity and the diffusivity too are the vibrations' alone.", "Wavevectors q are in the reciprocal axes of the conventional cell. After ≡ comes the shortest equivalent one.", "The remaining notes are on the crystal's structure and ground state.", "r²SCAN can choose the wrong magnetic order, or give one to a crystal that really has none."], "caution": "Some of these results are doubtful; see the notes after them.", "values": {"conductivity_W_per_m_K": 0.8, "conductivity_by_axis_W_per_m_K": {"a": 1.3, "b": 0.48, "c": 0.6}, "isotopically_pure_conductivity_W_per_m_K": 0.8, "conductivity_in_100_nm_grains_W_per_m_K": 0.74, "conductivity_by_axis_within_one_100_nm_grain_W_per_m_K": {"a": 1.2, "b": 0.43, "c": 0.54}, "frequency_below_which_heat_is_carried_in_100_nm_grains_cm-1": {"50%": 50, "90%": 141}, "percent_of_heat_by_the_lowest_three_branches_in_100_nm_grains": 54, "lattice_thermal_diffusivity_mm2_per_s": 0.47, "isochoric_heat_capacity_MJ_per_m3_K": 1.7, "heat_carriers": {"median_free_path_nm": 6.6, "median_speed_km_per_s": 2.2, "median_lifetime_ps": 2.4, "percent_of_heat_capacity_that_carries_half_the_heat": 0.95}, "heat_carriers_along_the_best_direction": {"median_speed_km_per_s": 1.9, "median_lifetime_ps": 1.7, "percent_of_heat_capacity_that_carries_half_the_heat": 1.1}, "heat_carriers_along_the_worst_direction": {"median_speed_km_per_s": 1.9, "median_lifetime_ps": 5.6, "percent_of_heat_capacity_that_carries_half_the_heat": 0.1}, "frequency_below_which_heat_is_carried_cm-1": {"50%": 44, "90%": 128}, "percent_of_heat_by_frequency_cm-1": {"0 to 25": 26, "25 to 50": 29, "50 to 75": 19, "75 to 100": 10, "100 to 125": 6, "125 to 150": 2, "150 to 175": 1, "175 to 200": 0, "200 to 225": 1, "225 to 250": 2, "over 250": 4}, "percent_of_heat_by_branch": {"1": 20, "2": 23, "3": 15, "4": 6, "5": 4, "6": 4, "7 to 54": 28}, "modes_that_carry_the_most_heat": [{"branch": 3, "at": "q = (0, 0, 1/5)", "equivalent_wavevectors": 2, "frequency_cm-1": 23, "speed_km_per_s": 4.0, "lifetime_ps": 14, "percent_of_heat": 3.3}, {"branch": 2, "at": "q = (1/13, 0, 1/5)", "equivalent_wavevectors": 4, "frequency_cm-1": 21, "speed_km_per_s": 2.5, "lifetime_ps": 16, "percent_of_heat": 3.0}, {"branch": 2, "at": "q = (0, 1/3, 0)", "equivalent_wavevectors": 2, "frequency_cm-1": 19, "speed_km_per_s": 2.8, "lifetime_ps": 19, "percent_of_heat": 2.9}, {"branch": 1, "at": "q = (1/13, 0, 0)", "equivalent_wavevectors": 2, "frequency_cm-1": 18, "speed_km_per_s": 2.8, "lifetime_ps": 17, "percent_of_heat": 2.5}, {"branch": 2, "at": "q = (1/13, 1/3, 1/5)", "equivalent_wavevectors": 8, "frequency_cm-1": 27, "speed_km_per_s": 2.4, "lifetime_ps": 7.8, "percent_of_heat": 2.4}, {"branch": 3, "at": "q = (1/13, 0, 1/5)", "equivalent_wavevectors": 4, "frequency_cm-1": 42, "speed_km_per_s": 4.6, "lifetime_ps": 3.5, "percent_of_heat": 2.2}, {"branch": 3, "at": "q = (1/13, 0, 0)", "equivalent_wavevectors": 2, "frequency_cm-1": 34, "speed_km_per_s": 5.3, "lifetime_ps": 4.0, "percent_of_heat": 2.1}, {"branch": 1, "at": "q = (1/13, 0, 1/5)", "equivalent_wavevectors": 4, "frequency_cm-1": 21, "speed_km_per_s": 2.6, "lifetime_ps": 9.6, "percent_of_heat": 1.9}], "heat_capacity_weighted_anharmonic_linewidth_percent_of_frequency": 7.1, "cubic_forces_at_classical_thermal_displacements_percent_of_harmonic": 29, "four_phonon_percent_of_heat_carrying_phonons_scattering": 18, "tunnelling_percent_of_conductivity": 32}, "structure": {"cell": {"a": 4.057, "b": 17.403, "c": 12.193}, "sites": [["Sr", "4a", 0, 0.1199, 0], ["Sr", "4a", 0, 0.1245, 0.3509], ["Y", "4a", 0, 0.1998, 0.6593], ["Mn", "4a", 0, 0.4468, 0.2518], ["S", "4a", 0, 0.0324, 0.6676], ["S", "4a", 0, 0.3038, 0.0125], ["S", "4a", 0, 0.3185, 0.3159], ["S", "4a", 0, 0.3497, 0.6748], ["S", "4a", 0, 0.4993, 0.9159]], "relaxed_in": "r²SCAN", "starting_structure": "a calculated one from the Alexandria database"}, "ground_state": {"method": "r²SCAN", "program": "dft", "energy_above_hull_meV_per_atom": 60, "magnetic_order": "antiferromagnetic"}, "notes_on_the_results": {"notes": ["The forces are those of the antiferromagnetic state that was calculated, at 0 K. Its spins then have less symmetry than the crystal, so the fit averages the force constants over their domains, and misses the harmonic forces by 2.4%. Heat that the spins carry is left out, and so is their scattering of phonons. That scattering would lower the lattice's part, above all where the spins are disordered. In our test at 300 K, MnF₂, MnO and MnTe, and NiO and Fe₂O₃ with a U, came out at 0.7 to 1.4 times their measured conductivities, but Cr₂O₃ at 3.4 times.", "The conductivity would be 19% higher without four-phonon scattering, and 3% lower in the relaxation-time approximation.", "Our own correction for the longest sound waves, which phono3py's mesh samples poorly, gives 9% of the conductivity.", "The grains' walls are taken to scatter every phonon. The conductivity in grains includes 0.26 W/(m K) of tunnelling, which was calculated again with the walls' scattering added to the modes' widths. The values by axis within one grain include tunnelling.", "Tunnelling isn't calculated again for the mean values without four-phonon scattering and with one isotope of each element, but is held at 0.26 W/(m K).", "By the fitted force constants, the lowest optical mode at Γ is 51 cm⁻¹, with 43% of its kinetic energy on S (22% on S1), 31% on Sr (16% on Sr2 and 15% on Sr1), 13% on Y and 13% on Mn; and the lowest mode of the waves that double the cell, at the zone-boundary point q = (1, 0, 0) ≡ (0, 1, 0), is 25 cm⁻¹, moving the atoms mostly along c, with 41% of its kinetic energy on Sr (26% on Sr2 and 15% on Sr1), 27% on Y and 26% on S. Under 40 cm⁻¹ the fit can be off by tens of cm⁻¹, and can hide a weak instability. A mode can be low because its atoms are heavy, so these shares needn't show which atom is held most loosely.", "At 600 K its phonons are strongly damped. Heat then also shifts their frequencies, which is left out, and can change the value by a third or more.", "A separate calculation of its harmonic spectrum, by frozen waves, found no imaginary mode at its own wavevectors.", "The remaining notes are on the crystal's structure and ground state.", "Against the structure on which the magnetic orders were first compared, the lowest one's relaxation strains the crystal by up to 1.3% and shifts atoms by up to 0.14 Å.", "Calculated moments can open a gap as narrow as this crystal's in one that is really a metal, as r²SCAN's do in TaSe₂, though a real gap may also be wider."]}, "run_times": {"this_property": ["Drawing of randomly displaced supercells: 2 s on 4 vCPUs (AMD EPYC).", "r²SCAN single point, 44 runs (spin-polarised): from 88 s (108 atoms, 12 k-points) to 7.1 min (180 atoms, 12 k-points) on 16 vCPUs (AMD EPYC), summing to 2.6 h.", "phono3py and FourPhonon, phonon Boltzmann transport with three-phonon scattering and randomly sampled four-phonon processes, after a fit of force constants to given forces (18 atoms, 390 three-phonon q-points): 3.6 min on 16 vCPUs (AMD EPYC).", "Together these used 43 vCPU-hours."]}}